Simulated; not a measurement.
{"formula": "FePdCu", "space_group": "C2/m", "property": "magnetocrystalline anisotropy and orbital moments", "method": {"name": "r²SCAN with spin–orbit coupling, in the projected form, by second variation, summed by tetrahedra", "program": "dft", "known_error": "On 20 ferromagnetic metals in our tests, given their measured structures and orders, it had the measured easy direction for 16 and the anisotropy constant within a factor of two for 10, but another order can reverse its sign. r²SCAN has no unique form for spins that can tilt. On 60 random magnets with small cells, in the DFT code but with smearing, older PAW data and coarser k-meshes, the spin–orbit part in its multicollinear form, which we trust less, differed from the projected form's by a median of 21%, and had the other sign for 6. In the projected form, second variation came within 10% of self-consistent runs for 56 of the 58 of those that had both."}, "notes": ["The anisotropy field is 2K/M, the magnetic hardness is √(K/μ₀M²), and the bound on the energy product is for a coercivity as large as that field.", "The anisotropy is for 0 K, and includes the dipolar energy. We haven't tested the orbital moments against measurements.", "The remaining notes are on the crystal's structure and ground state.", "r²SCAN puts the magnetic metals Cr, Fe and Co too low in energy beside many of their compounds, so one that has been made can seem unstable, most of all where that element is among its competing phases.", "r²SCAN can give a metal moments that are too large, or that the real one lacks, and can choose the wrong order."], "structure": {"cell": {"a": 8.469, "b": 3.727, "c": 5.248, "beta": 110.02}, "sites": [["Fe", "4i", 0.0008, 0, 0.2581], ["Pd", "4i", 0.3315, 0, 0.9023], ["Cu", "4i", 0.3386, 0, 0.4184]], "relaxed_in": "r²SCAN", "starting_structure": "a calculated one from the Alexandria database"}, "values": {"anisotropy_constant_MJ_per_m3": 0.19, "anisotropy_energy_meV_per_magnetic_atom": 0.047, "easy_axis": "b", "hard_axis": "[0.04 0 1]", "direction_is_clear_of_the_k_point_error": true, "anisotropy_field_T": 0.48, "magnetic_hardness_parameter": 0.49, "bound_on_the_energy_product_kJ_per_m3": 203, "spin_magnetisation_T": 1.01, "orbital_moments_μB": {"spins along b": {"Fe": 0.059, "Pd": 0.025, "Cu": 0.006}, "spins along [1 0 0.47]": {"Fe": 0.062, "Pd": 0.024, "Cu": 0.005}}}, "ground_state": {"method": "r²SCAN", "program": "dft", "energy_above_hull_meV_per_atom": 73, "magnetic_order": "ferromagnetic"}, "notes_on_the_results": {"notes": ["Spin–orbit coupling is added to the collinear state by second variation. In r²SCAN the spin moments within atomic spheres are Fe 3.21, Pd 0.24, Cu 0.07 μB.", "The easiest direction is b. Spins along [1 0 0.47] cost 0.047 meV per magnetic atom more, and along [0.04 0 1], the hardest, 0.363. The barrier between the first two is K = 0.192 MJ/m³, to within about 0.036 from the k-points and how they are summed.", "In meV per magnetic atom, the energy along [1 0 0.47] less that along b is made of +0.0397 from spin–orbit coupling in second variation with smearing, −0.0027 from removing the smearing and +0.0097 from the dipolar fields between the atoms (without a sample's shape). Half the change in each element's spin–orbit energy is Fe −0.0327, Pd +0.0421, Cu +0.0251. That splits what two elements cause together equally between them, and would add up to the first part if second order were exact.", "Orbital moments are means over a site's atoms, projected on orthogonalised (Löwdin) atomic orbitals, in second variation, and positive where parallel to the atom's spin.", "The dipolar part is summed over the spin density of the run without spin–orbit coupling. It leaves out each atom's field on itself, taking an atom to be all the points that lie nearest to it. With touching spheres as the atoms, it would be +0.0095 meV per magnetic atom, in place of +0.0097.", "In its projected form, r²SCAN sees the spin density only along the direction that is being tested, so a tilt of the spins away from that direction has no exchange field.", "The finest k-mesh has 4,200 points. The directions' energies are summed on it by tetrahedra, which have no smearing but converge more slowly with the k-mesh. The density, the spin and orbital moments and the elements' shares have a Gaussian smearing of 0.1 eV. The PAW data and the cutoff, of 561 eV, are the defaults of the DFT code."]}, "run_times": {"this_property": ["r²SCAN single point (6 atoms, 525 k-points, spin-polarised): 39 s on 4 vCPUs (Intel Xeon).", "NumPy and SciPy, dipolar sum over the spin density: 4 s on 4 vCPUs (Intel Xeon).", "r²SCAN single point with force-theorem magnetic anisotropy, continued from the converged state (6 atoms, 525 k-points, 4,200-point k-mesh for the non-self-consistent bands, spin-polarised): 6.3 min on 4 vCPUs (Intel Xeon).", "Together these used 28 vCPU-minutes."]}}